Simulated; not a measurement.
{"formula": "ScNiAlN", "space_group": "P4/nmm", "property": "electric field gradients and quadrupole couplings", "method": {"name": "r²SCAN", "program": "our DFT code", "known_error": "In our tests on 74 crystals, 83 quadrupole couplings of various elements lay typically 10% from the measured ones, and within 25% four times in five, though small ones can be far off."}, "notes": ["The gradients are for atoms at rest. Vzz is the tensor's principal value of largest size. A coupling is the size of eQVzz/h, for the isotope's tabulated quadrupole moment Q (Stone, IAEA, INDC(NDS)-0833, 2021).", "The gradient at Ni is less sure than the known error says. In our repeats of gradients over 0.3 × 10²¹ V/m² that passed our other checks, our DFT code's and VASP's sizes differed by over a quarter at 17 of 48 sites of Ni and 12 of 44 of Ir, against 4% of all others."], "caution": "Some of these results are doubtful; see the notes after them.", "structure": {"origin_choice": 2, "cell": {"a": 3.351, "c": 9.131}, "sites": [["Sc", "2c", 0.25, 0.25, 0.3838], ["Ni", "2a", 0.75, 0.25, 0], ["Al", "2c", 0.25, 0.25, 0.8211], ["N", "2c", 0.25, 0.25, 0.6145]], "relaxed_in": "r²SCAN", "starting_structure": "a guess, made by putting other elements into a structure that a learned potential had relaxed, and scaling its cell"}, "values": {"sites": {"Sc": {"Vzz_1e21_V_per_m2": 0.07, "asymmetry": 0.0, "isotope": "45Sc", "quadrupole_coupling_size_MHz": 0.367, "highest_NQR_line_MHz": 0.079}, "Ni": {"Vzz_1e21_V_per_m2": 4.31, "asymmetry": 0.0, "isotope": "61Ni", "quadrupole_coupling_size_MHz": 16.9, "highest_NQR_line_MHz": 8.45}, "Al": {"Vzz_1e21_V_per_m2": -3.6, "asymmetry": 0.0, "Vzz_axis": "along c (towards a neighbouring N)", "isotope": "27Al", "quadrupole_coupling_size_MHz": 12.8, "highest_NQR_line_MHz": 3.83}, "N": {"Vzz_1e21_V_per_m2": -1.37, "asymmetry": 0.0, "isotope": "14N", "quadrupole_coupling_size_MHz": 0.677, "highest_NQR_line_MHz": 0.508}}}, "ground_state": {"method": "r²SCAN", "program": "our DFT code", "energy_above_hull_meV_per_atom": 380, "magnetic_order": "none"}, "notes_on_the_results": {"notes": ["By Löwdin's projections, Al's p orbital along the axis of Vzz holds 0.72 electrons, and the two across it 0.76 each on average. These counts move charge from anions to cations, so they compare only between sites with like neighbours, and to about 0.03 electron. In our tests an imbalance of under 0.2 electron followed the gradient poorly.", "At Sc, Ni and N, a coarser mesh of k-points may change the gradient by up to a quarter, or by 0.04 × 10²¹ V/m² where it is small.", "The remaining notes are on the crystal's structure and ground state.", "The crystal's relaxation moved far from the starting structure."]}, "run_times": {"this_property": ["Our DFT code, r²SCAN single point with electric field gradients (8 atoms, 3,888 k-points): 15 s on 16 vCPUs (AMD EPYC).", "Our DFT code, r²SCAN single point with electric field gradients (8 atoms, 1,800 k-points): 19 s on 4 vCPUs (AMD EPYC).", "Our DFT code, r²SCAN single point (8 atoms, 864 k-points): 18 s on 4 vCPUs (AMD EPYC).", "Together these used 6.5 vCPU-minutes."]}}